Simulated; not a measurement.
{"formula": "SrMgSi2P4", "space_group": "I-4", "property": "dielectric response", "method": {"name": "r²SCAN perturbation theory, at 0 K", "program": "dft", "known_error": "In our tests against measurements, in r²SCAN, electronic permittivities of main-group and closed-shell compounds were typically 4% too high (65 crystals), and static ones under 20 were 4% off (85, mostly measured at room temperature)."}, "notes": ["The indices and the reflectance, at normal incidence, hold well below the gap and above the vibrations, and the polarisability is by Clausius and Mossotti's relation. A single permittivity is a mean over directions, and the single index and the reflectance follow from the mean electronic permittivity. The principal indices are listed lowest first, and the birefringence is their spread.", "Tensors have x along a and y in the plane of a and b, and a Born tensor is that of the atom at its site's listed position, with a row for each direction of the field. An element's sites are numbered in the structure's order.", "The listed frequencies are harmonic, at Γ and transverse, with each degenerate set given once. Stability away from Γ wasn't calculated.", "The static permittivity is for a cell that keeps its shape, so it leaves out any part from a piezoelectric strain.", "The remaining notes are on the crystal's structure and ground state.", "The gap in r²SCAN is typically 20 to 30% too narrow, by our tests."], "caution": "Some of these results are doubtful; see the notes after them.", "values": {"static_permittivity": 14.9, "electronic_permittivity": 8.95, "ionic_permittivity": 5.97, "refractive_index": 2.99, "principal_refractive_indices": [2.873, 3.049, 3.049], "birefringence": 0.176, "reflectance_below_the_gap": 0.249, "electronic_polarisability_Å3_per_formula_unit": 30.0, "static_permittivity_tensor": [[14.6, 0, 0], [0, 14.6, 0], [0, 0, 15.5]], "electronic_permittivity_tensor": [[9.3, 0, 0], [0, 9.3, 0], [0, 0, 8.25]], "born_charges_e": [{"site": "Sr", "mean": 2.16, "tensor": [[2.03, 0.07, 0], [-0.07, 2.03, 0], [0, 0, 2.43]]}, {"site": "Mg", "mean": 2.56, "tensor": [[2.92, 0.07, 0], [-0.07, 2.92, 0], [0, 0, 1.84]]}, {"site": "Si1", "mean": 2.28, "tensor": [[2.27, -0.68, 0], [0.68, 2.27, 0], [0, 0, 2.3]]}, {"site": "Si2", "mean": 2.66, "tensor": [[3.34, 0.57, 0], [-0.57, 3.34, 0], [0, 0, 1.3]]}, {"site": "P", "mean": -2.41, "tensor": [[-2.5, 0.29, 0.05], [0.31, -2.78, -0.17], [0.08, -0.2, -1.97]]}], "infrared_active_frequencies_cm-1": [98, 104, 132, 179, 209, 233, 260, 302, 376, 449, 487, 507], "permittivity_that_each_adds": [0.69, 0.15, 1.03, 0.41, 1.24, 0.5, 0.64, 0.01, 0.04, 0.68, 0.14, 0.44], "other_optical_frequencies_cm-1": [190, 304, 396], "highest_polar_longitudinal_frequency_cm-1": 534}, "structure": {"cell": {"a": 6.425, "c": 8.398}, "sites": [["Sr", "2a", 0, 0, 0], ["Mg", "2c", 0, 0.5, 0.25], ["Si", "2b", 0, 0, 0.5], ["Si", "2d", 0, 0.5, 0.75], ["P", "8g", 0.1786, 0.229, 0.6436]], "relaxed_in": "r²SCAN", "starting_structure": "a calculated one from the Open Quantum Materials Database"}, "ground_state": {"method": "r²SCAN", "program": "dft", "energy_above_hull_meV_per_atom": 85, "magnetic_order": "none"}, "notes_on_the_results": {"notes": ["The k-mesh may be coarse for the vibrations. It wasn't refined further, since a small error in their forces would change the static permittivity by under 4%.", "Of the 5.97 that the ions add to the mean permittivity, 1.24 comes from the vibration at 209 cm⁻¹ (kinetic energy 43% P, 31% Mg and 24% Sr), 1.03 from that at 132 cm⁻¹ (89% Mg) and 0.69 from that at 98 cm⁻¹ (65% Sr, 18% P and 16% Si). The polar vibrations' mean frequency, weighted by what each adds and taken over inverse squares, is 168 cm⁻¹.", "The lowest optical vibration's kinetic energy is 65% Sr, 18% P and 16% Si, and the highest one's 55% Si and 45% P."]}, "run_times": {"this_property": ["r²SCAN DFPT Γ-point phonons, permittivity and Born charges with their ground state (8 atoms, 108 k-points, further k-points of its own for the field's response): 21 s on 16 vCPUs (AMD EPYC)."]}}